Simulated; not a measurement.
{"formula": "In", "space_group": "I4/mmm", "property": "relaxed structure and ground state", "method": {"name": "optB86b-vdW", "program": "VASP 6.6.1", "in_general": "The crystal is relaxed with density functional theory in VASP, a plane-wave PAW code, using optB86b-vdW, a nonlocal van der Waals functional, with spin. DFT starts from a learned potential's guess (PET-MAD or PET-OMat) where that lies near the starting structure, and from the starting structure too where the guess goes far. A few collinear magnetic orders are tried wherever a moment survives, and the relaxation keeps the starting symmetry unless such an order lowers it. All this is at 0 K, for perfectly ordered crystals, without zero-point energy, spin–orbit coupling or a Hubbard U. VASP gives the energies, forces and stresses, and our own optimiser moves the atoms and the cell, with the stress corrected for the finite cutoff."}, "structure": {"cell": {"a": 3.192, "c": 5.207}, "sites": [["In", "2a", 0, 0, 0]], "relaxed_in": "optB86b-vdW", "starting_structure": "a measured one from the Crystallography Open Database", "before_relaxation": {"space_group": "I4/mmm", "cell": {"a": 3.251, "c": 4.947}, "sites": [["In", "2a", 0, 0, 0]]}}, "values": {"volume_Å3_per_atom": 26.52, "density_g_per_cm3": 7.19, "formation_energy_eV_per_atom": 0.0, "band_gap_eV": 0.0, "magnetic_order": "none"}, "measured": ["Measured at an unlisted temperature: a = 3.251 Å and c = 4.947 Å (Moshopoulou et al., Acta Crystallographica B, 2006; COD 2100456). The relaxed volume is 1.5% larger."], "notes_on_the_results": {"notes": ["Relaxed In: space group I4/mmm, 1 atom in the primitive cell, 26.52 Å³ per atom, 7.19 g/cm³", "Neighbours: In has 12 In (4 at 3.19 and 8 at 3.45 Å) [cuboctahedron].", "Formation energy: 0.000 eV per atom, from tetragonal In (space group I4/mmm).", "Magnetism: no moments survive from a start with parallel spins.", "Band gap (optB86b-vdW): none, so it is a metal. The density of states at the Fermi level, averaged over about 0.1 eV, is 0.45 per eV per atom."]}, "run_times": {"this_calculation": ["VASP, optB86b-vdW single point (1 atom, 200 k-points, spin-polarised, light settings): 11 s on 16 vCPUs (AMD EPYC).", "The learned potential PET-OMat, finite-difference Hessian to precondition DFT's relaxation, 2 runs (1 atom): 9 to 11 s each on 4 vCPUs (AMD EPYC).", "VASP, optB86b-vdW relaxation, 2 runs (1 atom, 4 steps): 48 s (2,000 k-points) and 74 s (4,000 k-points) on 16 vCPUs (AMD EPYC).", "VASP, optB86b-vdW single point with band energies (1 atom, 12×12×12 k-mesh, bands at 336 k-points): 24 s on 16 vCPUs (Intel Xeon).", "Together these used 43 vCPU-minutes."]}}